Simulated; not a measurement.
{"material": "amorphous Sb₂₃As₁₂Se₆₅", "family": "chalcogenide glasses", "design": {"Ge": 0, "As": 12, "Sb": 23, "Si": 0, "Ga": 0, "chalcogens": {"Se": 100}}, "nominal_atomic_percent": {"Sb": 23, "As": 12, "Se": 65.0}, "method": "Two learned potentials were used, both NEPs fitted to r²SCAN-D3. The second is the first, fitted further with 1,739 structures of Sb with S, Se or Te. The first cooled 16 melts of about 400 atoms from 1400 K at 0.5 K/ps in LAMMPS. The second cooled 16 melts of about 400 atoms from 1400 K at 0.5 K/ps in LAMMPS. The melts were cooled under 0.1 GPa, which was then released. The density and the number density are the first potential's, at 300 K, over the 16 of its glasses that stayed amorphous. The neighbours are the second's, at 300 K, over the 16 of its own that stayed amorphous, and its density is given apart, as that hasn't been compared with measurements. The mean coordination counts an atom's neighbours, which lie within 1.18 times the sum of the covalent radii. The neighbours are counted in the same way. The rest are means over small cells of about 80 atoms, which the second potential quenched faster, at its own density. r²SCAN-D3 in the DFT code relaxed the atoms without spin, with the volume held, and HSE06 was run on the result. A gap lies between a cell's highest filled and lowest empty levels at Γ. The gap without tail states leaves about four orbitals per hundred atoms out of each band. The formation energy is from the elements' crystals, with no correction. The quench is many orders of magnitude faster than any real melt's, and the glass has no hydrogen or pores, so a deposited film may be denser or lighter. This composition may crystallise or unmix when it is really melted. The potentials' structures are approximate, which can leave the gaps a little too narrow, and the second's haven't been compared with measurements. No glass with Sb and without Ge was compared with measurements. In such selenides the first potential has given Sb four Se at 2.72 Å, where measured Ge–Ga–Sb–Se glasses have three at 2.58 Å, so its network, and with it the density, may be an artefact.", "check_against_measurements": {"summary": "This method's density was compared with 44 bulk chalcogenide glasses. It was 5% low on average and 12% low at worst, and a change between any two was off by 4.4% (root mean square). Between like glasses of one series it did no better than keeping the volume of an atom constant. The error follows the composition, for a reason that is unchecked. Ge–As–Se glasses with at most 25% Ge and at least 60% Se were 6 to 10% too light and GeS₂ 12%, while selenides with 33 to 40% Ge were within 2%, glasses with Ga within about 3%, and tellurides 0 to 5% too light. The number density is the same quantity over the known mean mass, so it has the same errors. No deposited film was compared, and nor was any gap, formation energy or coordination number.", "properties": {"density": {"bar": "met", "least_change_taken_as_resolved": "13%"}, "number density": {"bar": "met", "least_change_taken_as_resolved": "13%"}}}, "density_g_per_cm3": {"mean": 4.886, "standard_error": 0.009}, "atoms_per_nm3": {"mean": 33.312, "standard_error": 0.061}, "mean_coordination": {"mean": 2.474, "standard_error": 0.006}, "formation_energy_ev_per_atom": {"mean": -0.111, "standard_error": 0.003}, "r2scan_gap_ev": null, "r2scan_gap_without_tail_states_ev": {"mean": 1.605, "standard_error": 0.042}, "hse06_gap_ev": null, "hse06_gap_without_tail_states_ev": {"mean": 2.049, "standard_error": 0.046}, "each_glass_density_g_per_cm3": [4.877, 4.86, 4.926, 4.905, 4.892, 4.92, 4.859, 4.883, 4.847, 4.87, 4.912, 4.818, 4.894, 4.927, 4.946, 4.839], "neighbours": {"As": {"As": {"number": 0.055, "distance_angstrom": 2.518}, "Sb": {"number": 0.009, "distance_angstrom": 2.763}, "Se": {"number": 2.966, "distance_angstrom": 2.445}}, "Sb": {"As": {"number": 0.005, "distance_angstrom": 2.763}, "Se": {"number": 3.275, "distance_angstrom": 2.685}}, "Se": {"As": {"number": 0.548, "distance_angstrom": 2.445}, "Sb": {"number": 1.159, "distance_angstrom": 2.685}, "Se": {"number": 0.38, "distance_angstrom": 2.366}}}, "small_cells": {"asked": 6, "relaxed": 6, "with_hse06": 6, "whose_relaxation_ended_early": 0, "with_crystalline_order": 0}, "second_potentials_density_g_per_cm3": {"mean": 4.888, "standard_error": 0.008}, "notes_on_the_results": {"why_null": "Values of r2scan_gap_ev and hse06_gap_ev that aren't known to be sound are left out."}, "run_times": ["the first learned potential's quench at 0.5 K/ps in LAMMPS, 4 melts to a run, 4 runs (400 atoms): 4,198 to 4,885 s each on 4 vCPUs (AMD EPYC, Intel Xeon).", "the second learned potential's quench at 0.5 K/ps in LAMMPS, 16 melts to a run: 6,777 s on 16 vCPUs (AMD EPYC).", "the second learned potential's quench of small cells in LAMMPS, 6 cells to a run: 142 s on 8 vCPUs (AMD EPYC).", "r²SCAN-D3 relaxation of the atoms in the DFT code, 6 cells to a run: 900 s on 16 vCPUs (Intel Xeon).", "HSE06 single point, 6 cells to a run: 174 s on 16 vCPUs (AMD EPYC).", "r²SCAN-D3 single point, 6 cells to a run: 169 s on 16 vCPUs (Intel Xeon)."]}